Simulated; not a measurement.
{"film": "amorphous In–Ga–Sn oxide (In:Ga:Sn = 4:1:1)", "defect": "one H in an oxygen vacancy", "series": "Single H atoms in oxygen vacancies in amorphous In–Ga–Sn oxide (In:Ga:Sn = 4:1:1), from site to site", "method": "Plane-wave PAW DFT in our DFT code, at the one k-point (¼, ¼, ¼) and at the film's own fixed lattice. r²SCAN found the structures, with the middle of a smooth cutoff at 330 eV in the searches and then at 540 eV. HSE06, DD-PBE0 and HISS are single points at those structures, at 510 eV. DD-PBE0 has 1/ε∞ = 0.254 of exact exchange, by the film's calculated ε∞, and HISS is a double range-separated hybrid. An even number of electrons was relaxed without spin, and then tested for a lower magnetic state in r²SCAN, but in the hybrids only at saddles with a narrow gap. \"HSE06, relaxed\" is no single point, but has each structure converged again in HSE06. At each charge DFT relaxed starting structures about the site, and for a full shell that stayed there a learned potential proposed more. The lowest form at the site was taken, which needn't be the lowest in the cell. Where hops were searched, it then settled, step by step, into any lower minimum that it reaches with its electrons kept, either over less than 0.2 eV or, if that minimum is no hop away, by a way no higher than its lowest hop. Values are for the settled form unless they say otherwise. Only forms with the H on metal were searched, and a hydroxyl beside trapped electrons may lie lower, as one did by 1.1 eV in r²SCAN in a cell of amorphous SnO₂. Further electrons count as the defect's if a metal within 4.2 Å of the H has a good share of them, so their trap may be a new bond beside it. Some starts at −1 moved metals, an O or the H by 1 to 3 Å to make room for one, and how fast such a form arises is unknown. The learned potential followed up only the first round of those starts, and only where that gave a new or lower form. A formation energy has the Fermi level at the conduction edge, counts O from ½O₂ and H from ½H₂ at rest, and has Kumagai and Oba's correction for a charge's images. A level (q/q′) is the Fermi level at which those charges tie. Levels are counted from the same method's conduction edge in the perfect cell, with its atoms at rest, so a negative one is in the gap and a positive one in the band. That edge is at Γ, from a 2×2×2 mesh. Electrons that spread over more than a quarter of the atoms are the band's, and give no value. Atoms' shares and charges, lengths and harmonic wavenumbers are r²SCAN's. A free energy adds the ideal gas and three modes for each atom that comes or goes, and no other change in the film's vibrations or edges. To see whether the glass itself had relaxed, each full shell's form was undone, with any missing O put back in the best of up to 25 holes. A form one hop away wasn't, and may include such a gain. It's the end of one of the lowest few hops, and others may end lower. A metal counts as bonded to O and to H within 2.65 and 2.45 Å for In, 2.35 and 2.2 Å for Ga and 2.6 and 2.35 Å for Sn. A bond to O is broken or made if it passes that by 0.15 Å on both sides. Coordinates are in Å from the O, the vacant site, the H or the middle of two H.", "film's_making": "The film is modelled by 6 cubic and periodic cells of 155 atoms, with no surface and no hydrogen of their own. They're fully oxidised (In at +3, Ga at +3, Sn at +4), so no cation dopes them, and they have no carriers. A learned potential cooled each from a melt, at 30 K/ps from 1,900 to 700 K, at no pressure. Its cations began mixed at random, and cells so small can't show whether they would separate. r²SCAN relaxed the cells to zero pressure, though a cube keeps a shear stress, mostly of 1 to 2 GPa, and aged them: it put a vacancy (neutral, and +2) or a proton at each O, or a hydride beside each metal atom, relaxed, undid that and relaxed again, and kept forms that were over 0.04 eV lower with no O–O or metal–metal bond. A wider search can still find lower ones. A sputtered or ALD film isn't made so, and its structure may differ.", "known_errors": "A random sample of defects was repeated, across some tens of amorphous oxides of In or Sn with various other cations. At the same structures, 34 r²SCAN levels differed in VASP by 0.03 eV, and 70 formation energies by 0.05 (root mean squares; 2 and 4% of the gap). From each method's conduction edge, 136 levels lay on average 0.53 eV higher in r²SCAN than in the RPA with G₀W₀'s edge, and 0.38 higher in HSE06 (20 and 14% of G₀W₀'s gap). DD-PBE0's and HISS's differed from the RPA's by 2 and 4% of it (root mean squares), though their gaps are 19 and 23% wider. None of those was a one-electron level, or that of a hydroxyl's own search. The following tests are of the same methods in amorphous In–Ga–Zn oxides, and not in this film. At 34 sites r²SCAN's search was repeated with twice the effort and another seed. Of their 60 forms, 49 kept their energy within 0.05 eV. Seven came out lower, by up to 0.4 eV (about 30% of r²SCAN's gap), and four higher, by up to 0.75. Forms in five compositions were relaxed again in cells eight times as large, in r²SCAN at the lower cutoff and with no new search. Some bare vacancies then gave their electrons to the band, and fell by 0.4 to 1.5 eV (30% of r²SCAN's gap or more), so the small cell can hold forms that a film wouldn't. They were all three neutral ones whose filled level lay within 0.3 eV of the conduction edge, three of 13 from there to 0.7, and seven of nine at +1 within 0.6, but none of 13 deeper forms. With electrons kept at the defect, 39 levels moved by 0.05 eV (root mean square; 4% of that gap), and 81 formation energies by 0.06, but 20 others, in which more than five atoms move over 0.5 Å, by 0.18 (15%). Those tests were made before starts that rearrange the film were added at −1. With about twice the starts, that form's energy then stayed within 0.05 eV at 11 of 16 sites, fell at two, by up to 0.7 eV (about half of r²SCAN's gap), and rose at three, by up to 0.5. In cells eight times as large, 20 forms with two electrons trapped beside one H were relaxed again too. Five of the nine whose filled level lay over r²SCAN's conduction edge or within 0.3 eV of it gave them to the band, but none of 11 deeper ones. With their electrons kept, their levels moved by 0.05 eV (root mean square; 3% of r²SCAN's gap).", "lab_check": "Nothing that this method gives for defects in this film has been checked against measurements. Against six measured amorphous oxides with Sn or Mg, HSE06's gaps were on average 31% too narrow, and HISS's and DD-PBE0's 12 and 15% off (root mean squares). What follows is of the same method in oxides of In, Ga and Zn alone. We found no measured thermodynamic level or formation energy of this defect in an amorphous film, so those and their trends with composition are unchecked. In crystalline ZnO, r²SCAN makes H on an O site a shallow donor, as is observed. Five of hydrogen's harmonic wavenumbers in crystalline ZnO and In₂O₃ were 5.3% from measured ones in r²SCAN (root mean square, with the stretches' anharmonicity taken out), which just misses our bar of 5%. This defect's two were 8% low and 5% high. HSE06's gap of amorphous InGaZnO₄ is 21% under measured ones, and DD-PBE0's and HISS's are 8 to 9% over.", "cell": {"atoms": "In40 Ga10 Sn10 O95", "side_Å": 12.66, "film's_density_g/cm³": 6.61}, "site": "cell 5, site 103 (In3Ga), an O that was chosen at random, apart from its cell's others", "that_O_in_the_perfect_film": {"its_metals_(and_how_many_O_each_has)": "Ga at 1.89 Å (4 O), In at 2.13 Å (6 O), In at 2.27 Å (6 O), In at 2.37 Å (6 O)", "Bader_charge_e": -1.3, "electron's_potential_energy_over_the_mean_at_O_eV": -0.49, "atoms_within_3.5_Å_xyz": "O 0.00 0.00 0.00; Ga -1.81 0.27 -0.47; In 0.87 -1.92 -0.30; In 1.86 1.22 -0.46; In 0.06 0.61 2.29; O 0.83 -1.83 1.92; O -2.08 1.94 0.23; O 2.03 1.13 1.73; O -1.74 1.06 -2.18; O 2.90 -0.71 -0.60; O -1.81 -0.49 2.44; O -2.92 -1.16 -0.45; O 0.78 2.99 -0.87; O 1.50 1.06 -2.66; O -0.72 -3.29 -0.74"}, "cell's_gap_eV": {"r²SCAN": 1.15, "HSE06": 2.18, "DD-PBE0": 2.91, "HISS": 3.16, "HSE06, relaxed": 2.27}, "calculated_static_permittivity_in_the_correction": 15.8, "charges": [{"charge": "+1", "starting_structures": "28", "hydrogen_is": "H on metal", "hydrogen": [{"nearest_O_Å": 2.745, "its_metals": "Ga at 1.71 Å (3 O), In at 1.96 Å (5 O)", "Bader_charge_e": -0.5}], "from_the_chosen_site_Å": 0.58, "film's_change": {"furthest_move": "O by 0.35 Å", "bonds_broken": "1 In–O"}, "atoms_within_3.5_Å_xyz": "H 0.00 0.00 0.00; Ga -1.60 0.56 -0.15; In 1.09 -1.63 -0.03; O -1.51 2.19 0.70; O -1.53 1.43 -1.80; O 1.05 -1.36 2.16; In 2.30 1.62 -0.12; O -2.72 -0.83 -0.09; In 0.28 1.12 2.76; O 2.96 -0.41 -0.21; O -0.48 -2.97 -0.47; O -1.52 -0.06 2.77; O 1.78 1.42 -2.26; O 1.42 -1.95 -2.15; O -0.48 -0.56 -3.27; O 2.22 1.51 2.03", "H's_wavenumbers_cm⁻¹": [1553, 759, 639], "formation_energy_eV": {"r²SCAN": 3.44, "HSE06": 3.39, "DD-PBE0": 3.72, "HISS": 4.03, "HSE06, relaxed": 3.42}, "of_which_the_images'_correction_in_r²SCAN_eV": 0.09, "a_lower_form_one_hop_away": {"hop": "from H on metal to a hydroxyl", "barrier_in_r²SCAN_eV": 0.91, "formation_energy_eV": {"r²SCAN": 2.77, "HSE06": 2.63, "DD-PBE0": 2.97, "HISS": 3.47, "HSE06, relaxed": 2.65}}, "to_add_for_a_free_energy_eV": {"for its O, against 0.2 bar of O₂": {"100 °C": -0.39}, "for its H, against 0.05 bar of H₂": {"100 °C": 0.3}, "note": "Those two gases can't be in equilibrium together. In H₂, water sets a far lower potential for O, which wasn't calculated."}}, {"charge": "0", "starting_structures": "10, of which 7 gave electrons to the conduction band", "hydrogen_is": "H on metal", "hydrogen": [{"nearest_O_Å": 2.699, "its_metals": "In at 1.90 Å (5 O), In at 1.99 Å (5 O)", "Bader_charge_e": -0.47}], "trapped_electrons": {"of_the_highest_filled_level": "Ga with 3 O has 19% (and gains 0.39 e), In with 5 O has 18% (and gains 0.37 e)", "closest_of_those_metals": "Ga–In at 2.90 Å, against 3.46 in the perfect film"}, "from_the_chosen_site_Å": 0.49, "film's_change": {"furthest_move": "O by 1.24 Å", "move_over_0.5_Å": "1 O and 1 Ga", "bonds_broken": "2 In–O", "bonds_made": "2 In–O"}, "trapped_electrons'_Kohn–Sham_level_eV": {"r²SCAN": -0.48, "HSE06": -1.09, "DD-PBE0": -1.79, "HISS": -1.79, "HSE06, relaxed": -1.01}, "formation_energy_eV": {"r²SCAN": 5.15, "HSE06": 5.1, "DD-PBE0": 5.12, "HISS": 5.59, "HSE06, relaxed": 5.1}}, {"charge": "−1", "starting_structures": "119, of which 74 gave electrons to the conduction band, 8 trapped their charge elsewhere in the film and 2 went to another place or bonding", "hydrogen_is": "H on metal", "hydrogen": [{"nearest_O_Å": 2.641, "its_metals": "In at 1.92 Å (5 O), In at 1.93 Å (5 O)", "Bader_charge_e": -0.47}], "trapped_electrons": {"of_the_highest_filled_level": "Ga with 3 O has 18% (and gains 0.58 e), In with 5 O has 18% (and gains 0.62 e)", "closest_of_those_metals": "Ga–In at 2.64 Å, against 3.46 in the perfect film"}, "from_the_chosen_site_Å": 0.55, "film's_change": {"furthest_move": "O by 1.45 Å", "move_over_0.5_Å": "2 O and 1 Ga", "bonds_broken": "2 In–O", "bonds_made": "2 In–O"}, "atoms_within_3.5_Å_xyz": "H 0.00 0.00 0.00; In 1.45 1.21 -0.38; In 0.06 -1.93 -0.11; In -0.54 0.71 2.44; O 1.45 1.19 1.86; O -2.11 -1.49 -0.62; O 0.23 -1.71 2.04; O 2.71 -0.51 -0.62; O -2.34 1.70 0.41; O 0.93 1.06 -2.58; O 0.29 2.95 -0.73; Ga -3.02 0.16 -0.48; O 0.58 -2.14 -2.21; O -2.41 0.99 -2.09", "H's_wavenumbers_cm⁻¹": [1403, 887, 676], "trapped_electrons'_Kohn–Sham_level_eV": {"r²SCAN": -0.41, "HSE06": -1.04, "DD-PBE0": -1.73, "HISS": -1.65, "HSE06, relaxed": -1.09}, "formation_energy_eV": {"r²SCAN": 5.03, "HSE06": 4.72, "DD-PBE0": 4.41, "HISS": 4.8, "HSE06, relaxed": 4.68}, "of_which_the_images'_correction_in_r²SCAN_eV": 0.07, "to_add_for_a_free_energy_eV": {"for its O, against 0.2 bar of O₂": {"100 °C": -0.39}, "for its H, against 0.05 bar of H₂": {"100 °C": 0.3}, "note": "Those two gases can't be in equilibrium together. In H₂, water sets a far lower potential for O, which wasn't calculated."}}], "level_(+1/−1)_from_the_conduction_edge_eV": {"r²SCAN": 0.8, "HSE06": 0.66, "DD-PBE0": 0.35, "HISS": 0.39, "HSE06, relaxed": 0.63}, "that_level_with_the_lower_forms_one_hop_away_eV": {"r²SCAN": 1.13, "HSE06": 1.04, "DD-PBE0": 0.72, "HISS": 0.67, "HSE06, relaxed": 1.01}, "stable_charge_at_the_conduction_edge,_before_any_hop": {"r²SCAN": "+1", "HSE06": "+1", "DD-PBE0": "+1", "HISS": "+1", "HSE06, relaxed": "+1"}, "those_methods_agree_on_it": true, "formation_energy_of_this_site's_vacancy_with_no_H,_before_any_settling_elsewhere,_by_charge_eV": {"+2": {"r²SCAN": 3.58, "HSE06": 3.71, "DD-PBE0": 4.37, "HISS": 4.93, "HSE06, relaxed": 3.76}, "0": {"r²SCAN": 3.97, "HSE06": 3.8, "DD-PBE0": 3.85, "HISS": 4.47, "HSE06, relaxed": 3.79}}, "energy_of_filling_it_from_H₂,_for_each_H,_with_electrons_at_the_conduction_edge_eV": {"from charge 0 to +1": {"r²SCAN": -0.53, "HSE06": -0.41, "DD-PBE0": -0.13, "HISS": -0.44, "HSE06, relaxed": -0.37}, "from charge +2 to +1": {"r²SCAN": -0.14, "HSE06": -0.32, "DD-PBE0": -0.65, "HISS": -0.9, "HSE06, relaxed": -0.34}}, "notes": ["At charge 0, in r²SCAN, the highest filled level lies over the conduction edge or within 0.6 eV of it, so in a larger cell the band may take its electrons.", "At charge −1, a start whose charge was trapped further off, and so doesn't count as this defect's, lay 0.4 eV lower in the search."], "note_on_the_runs": "A run of rough relaxations has up to four, with the time of all and the steps of the longest.", "run_times": ["rough r²SCAN relaxations of a search, in our DFT code, 56 runs (155 atoms): 56 to 1,724 s each on 4 vCPUs (AMD EPYC, AMD EPYC 9755, Intel Xeon).", "relaxations with a learned potential, and not DFT, 2 runs (155 atoms): 6 to 7 s each on one shared H100.", "r²SCAN relaxation and single point, in our DFT code, 5 runs (155 atoms): 228 to 486 s each on 8 vCPUs (AMD EPYC 9755, Intel Xeon).", "single points in HSE06, DD-PBE0, HISS, with the search for lower states, in our DFT code, 5 runs (155 atoms): 37 to 139 s each on one H100.", "HSE06 relaxation and single point, in our DFT code, 5 runs (155 atoms): 22 to 58 s each on one H100.", "r²SCAN force constants by finite differences, in our DFT code, 3 runs (155 atoms): 155 to 232 s each on 8 vCPUs (AMD EPYC).", "the molecule O₂ in each method, in our DFT code (2 atoms): 59 s on one H200.", "the molecule H₂ in each method, in our DFT code (2 atoms): 42 s on one H200.", "single points in r²SCAN, HSE06, DD-PBE0, HISS, with the search for lower states, in our DFT code (155 atoms): 115 s on one H100.", "single points in HSE06, with the search for lower states, in our DFT code (155 atoms): 51 s on one H100."]}